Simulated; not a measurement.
{"film": "amorphous In–Ga–Zn oxide (In:Ga:Zn = 5:1:3)", "defect": "an oxygen vacancy", "series": "Oxygen vacancies in amorphous In–Ga–Zn oxide (In:Ga:Zn = 5:1:3), from site to site", "method": "Plane-wave PAW DFT in our DFT code, at the one k-point (¼, ¼, ¼) and at the film's own fixed lattice. r²SCAN found the structures, with the middle of a smooth cutoff at 330 eV in the searches and then at 540 eV. HSE06, DD-PBE0 and HISS are single points at those structures, at 510 eV. DD-PBE0 has 1/ε∞ = 0.255 of exact exchange, by the film's calculated ε∞, and HISS is a double range-separated hybrid. An even number of electrons was relaxed without spin, and then tested for a lower magnetic state in r²SCAN, but in the hybrids only at saddles with a narrow gap. \"HSE06, relaxed\" is no single point, but has each structure converged again in HSE06. At each charge DFT relaxed starting structures about the site, and for a full shell that stayed there a learned potential proposed more. The lowest form at the site was taken, which needn't be the lowest in the cell. Where hops were searched, it then settled, step by step, into any lower minimum that it reaches with its electrons kept, either over less than 0.2 eV or, if that minimum is no hop away, by a way no higher than its lowest hop. Values are for the settled form unless they say otherwise. A vacancy lies at that O site of the perfect film which is left over when all O are matched to those by the least movement, so it can move while trapped electrons stay on some of the same metals. An ionised one often settles at another site, and its main level then includes that move. Annealing, which wasn't done, would let an ionised one find lower sites and the glass close up further about it, and so raise its levels. A formation energy has the Fermi level at the conduction edge, counts O from ½O₂ and H from ½H₂ at rest, and has Kumagai and Oba's correction for a charge's images. A level (q/q′) is the Fermi level at which those charges tie. Levels are counted from the same method's conduction edge in the perfect cell, with its atoms at rest, so a negative one is in the gap and a positive one in the band. That edge is at Γ, from a 2×2×2 mesh. Electrons that spread over more than a quarter of the atoms are the band's, and give no value. Atoms' shares and charges, lengths and harmonic wavenumbers are r²SCAN's. A free energy adds the ideal gas and three modes for each atom that comes or goes, and no other change in the film's vibrations or edges. To see whether the glass itself had relaxed, each full shell's form was undone, with any missing O put back in the best of up to 25 holes. A form one hop away wasn't, and may include such a gain. It's the end of one of the lowest few hops, and others may end lower. In, Ga and Zn count as bonded to O within 2.65, 2.35 and 2.5 Å, and to H within 2.45, 2.2 and 2.25. A bond to O is broken or made if it passes that by 0.15 Å on both sides. Coordinates are in Å from the O, the vacant site, the H or the middle of two H.", "film's_making": "The film is modelled by 6 cubic, periodic and stoichiometric cells of 168 atoms, with no surface and no hydrogen of their own. A learned potential cooled each from a melt, at 10 K/ps from 1,900 to 700 K, at no pressure. 2 more of this film's cells were dropped for beginning to crystallise. r²SCAN relaxed the cells to zero pressure, though a cube keeps a shear stress of about 1 GPa, and aged them: it put a vacancy (neutral, and +2) or a proton at each O, or a hydride beside each metal atom, relaxed, undid that and relaxed again, and kept any form that was over 0.04 eV lower with no O–O or metal–metal bond. A wider search can still find lower ones. A sputtered or ALD film isn't made so, and its structure may differ.", "known_errors": "At 34 sites r²SCAN's search was repeated with twice the effort and another seed. Of their 60 forms, 49 kept their energy within 0.05 eV. Seven came out lower, by up to 0.4 eV (about 30% of r²SCAN's gap), and four higher, by up to 0.75. Forms in five compositions were relaxed again in cells eight times as large, in r²SCAN at the lower cutoff and with no new search. Some bare vacancies then gave their electrons to the band, and fell by 0.4 to 1.5 eV (30% of r²SCAN's gap or more), so the small cell can hold forms that a film wouldn't. They were all three neutral ones whose filled level lay within 0.3 eV of the conduction edge, three of 13 from there to 0.7, and seven of nine at +1 within 0.6, but none of 13 deeper forms. With electrons kept at the defect, 39 levels moved by 0.05 eV (root mean square; 4% of that gap), and 81 formation energies by 0.06, but 20 others, in which more than five atoms move over 0.5 Å, by 0.18 (15%). At the same structures, 16 r²SCAN levels differed in VASP by 0.04 eV, and 40 formation energies by 0.07 (root mean squares; 3 and 5% of the gap). From each method's conduction edge, 29 levels lay on average 0.57 eV higher in r²SCAN than in the RPA with G₀W₀'s edge, and 0.40 higher in HSE06 (19 and 14% of G₀W₀'s gap). DD-PBE0's and HISS's differed from the RPA's by 2 and 5% of it (root mean squares), though their gaps are 17% wider. Where the ionised vacancy barely stays at its site, how far it settles depends on the search. ", "lab_check": "We found no measured thermodynamic level or formation energy of this defect in an amorphous film, so those and their trends with composition are unchecked. In crystalline ZnO, each method makes the vacancy deep, with no stable +1 charge, as is observed. Its filled level's depth there was 32% (1.0 eV) less than its absorption peak's energy in HSE06, which misses our bar of 0.8 eV, and 9 to 11% less in DD-PBE0 and HISS. With no bar set, 53 neutral vacancies' filled levels in amorphous InGaZnO₄ were compared with the mean optical depths of states in two sorts of transistor, which were put down to vacancies only by comparison with DFT. On average HSE06's were 17 and 31% too shallow, DD-PBE0's 36 and 13% too deep, and HISS's within 15%. HSE06's gap of amorphous InGaZnO₄ is 21% under measured ones, and DD-PBE0's and HISS's are 8 to 9% over.", "cell": {"atoms": "In40 Ga8 Zn24 O96", "side_Å": 13.02, "film's_density_g/cm³": 6.31}, "site": "cell 4, site 110 (In3Zn), an O that was chosen at random, apart from its cell's others", "that_O_in_the_perfect_film": {"its_metals_(and_how_many_O_each_has)": "Zn at 2.10 Å (4 O), In at 2.10 Å (5 O), In at 2.12 Å (5 O), In at 2.33 Å (6 O)", "Bader_charge_e": -1.31, "electron's_potential_energy_over_the_mean_at_O_eV": -0.1, "atoms_within_3.5_Å_xyz": "O 0.00 0.00 0.00; Zn 0.30 1.64 1.28; In -1.09 -1.01 1.49; In -0.79 0.55 -1.89; In 1.42 -1.55 -1.00; O 0.23 0.41 2.80; O 0.83 -0.48 -2.74; O -0.05 -3.02 -0.56; O 2.07 -2.19 0.90; O -0.08 2.67 -1.82; O 1.54 2.82 0.50; O -2.56 1.44 -1.43; O -1.58 2.52 1.41; O -2.63 -2.00 0.45; O -1.81 -1.33 -2.59; O -0.03 -2.51 2.43"}, "cell's_gap_eV": {"r²SCAN": 1.19, "HSE06": 2.26, "DD-PBE0": 3.0, "HISS": 3.17, "HSE06, relaxed": 2.32}, "calculated_static_permittivity_in_the_correction": 14.3, "charges": [{"charge": "+2", "starting_structures": "30, of which 6 went to another place or bonding", "film's_change": {"furthest_move": "O by 1.97 Å", "move_over_0.5_Å": "12 O, 7 In and 3 Zn", "bonds_broken": "8 In–O, 1 Ga–O and 5 Zn–O", "bonds_made": "9 In–O, 1 Ga–O and 4 Zn–O"}, "atoms_within_3.5_Å_xyz": "In 1.44 -1.62 -0.70; O 0.92 -0.28 -2.15; In -1.17 -1.35 2.02; Zn 0.29 2.06 1.72; O 0.05 0.38 2.68; O 2.60 -0.52 0.59; In -0.81 0.71 -2.60; O 0.77 -2.24 1.63; O -0.09 -2.99 -0.77; O 1.65 2.62 0.54; O -2.57 -1.86 0.53; O -2.40 1.48 -1.58; O 0.02 2.69 -1.89; O -1.58 2.61 1.37; In 1.84 -0.70 2.77", "formation_energy_eV": {"r²SCAN": 2.51, "HSE06": 2.79, "DD-PBE0": 3.47, "HISS": 4.03, "HSE06, relaxed": 2.81}, "of_which_the_images'_correction_in_r²SCAN_eV": 0.27, "a_lower_form_one_hop_away": {"hop": "the vacancy moves", "barrier_in_r²SCAN_eV": 1.1, "formation_energy_eV": {"r²SCAN": 1.81, "HSE06": 2.02, "DD-PBE0": 2.69, "HISS": 3.09, "HSE06, relaxed": 2.09}}}, {"charge": "+1", "starting_structures": "6, of which 3 gave electrons to the conduction band", "trapped_electrons": {"of_the_highest_filled_level": "In with 4 O has 25% (and gains 0.41 e), In with 4 O has 13% (and gains 0.22 e)", "closest_of_those_metals": "In–In at 3.53 Å, against 3.73 in the perfect film"}, "film's_change": {"furthest_move": "Zn by 0.63 Å", "move_over_0.5_Å": "1 Zn and 1 O", "bonds_broken": "1 In–O", "bonds_made": "1 In–O and 1 Zn–O"}, "trapped_electrons'_Kohn–Sham_level_eV": {"r²SCAN": -0.58, "HSE06": -1.11, "DD-PBE0": -1.8, "HISS": -1.68, "HSE06, relaxed": -1.19}, "formation_energy_eV": {"r²SCAN": 3.9, "HSE06": 3.94, "DD-PBE0": 4.29, "HISS": 4.71, "HSE06, relaxed": 3.97}, "of_which_the_images'_correction_in_r²SCAN_eV": 0.1}, {"charge": "0", "starting_structures": "31, of which 4 gave electrons to the conduction band", "trapped_electrons": {"of_the_highest_filled_level": "In with 4 O has 18% (and gains 0.57 e), In with 4 O has 17% (and gains 0.56 e)", "closest_of_those_metals": "In–In at 2.92 Å, against 3.73 in the perfect film"}, "film's_change": {"furthest_move": "Zn by 0.61 Å", "move_over_0.5_Å": "1 Zn", "bonds_broken": "1 In–O", "bonds_made": "1 In–O and 1 Zn–O"}, "atoms_within_3.5_Å_xyz": "In -0.77 0.38 -1.44; In -1.01 -0.81 1.21; In 1.59 -1.77 -1.18; Zn 0.32 2.06 1.74; O 0.84 -0.48 -2.63; O 0.25 0.49 2.82; O 2.10 -2.18 0.79; O -0.01 -3.08 -0.63; O -0.08 2.65 -1.76; O -2.54 1.44 -1.47; O -0.06 -2.37 2.26; O 1.55 2.84 0.56; O -2.61 -2.04 0.44; O -1.62 2.59 1.47; O -1.80 -1.36 -2.54", "trapped_electrons'_Kohn–Sham_level_eV": {"r²SCAN": -0.77, "HSE06": -1.41, "DD-PBE0": -2.11, "HISS": -2.01, "HSE06, relaxed": -1.47}, "formation_energy_eV": {"r²SCAN": 3.52, "HSE06": 3.23, "DD-PBE0": 3.25, "HISS": 3.57, "HSE06, relaxed": 3.22}, "a_lower_form_one_hop_away": {"hop": "the vacancy moves", "barrier_in_r²SCAN_eV": 1.86, "formation_energy_eV": {"r²SCAN": 3.42, "HSE06": 3.26, "DD-PBE0": 3.29, "HISS": 3.75, "HSE06, relaxed": 3.25}}}], "level_(+2/0)_from_the_conduction_edge_eV": {"r²SCAN": 0.51, "HSE06": 0.22, "DD-PBE0": -0.11, "HISS": -0.23, "HSE06, relaxed": 0.21}, "that_level_with_the_lower_forms_one_hop_away_eV": {"r²SCAN": 0.81, "HSE06": 0.62, "DD-PBE0": 0.3, "HISS": 0.33, "HSE06, relaxed": 0.58}, "stable_charge_at_the_conduction_edge,_before_any_hop": {"r²SCAN": "+2", "HSE06": "+2", "DD-PBE0": "0", "HISS": "0", "HSE06, relaxed": "+2"}, "those_methods_agree_on_it": false, "levels_with_every_charge_at_the_chosen_site_eV": {"(+2/+1)": {"r²SCAN": 1.4, "HSE06": 1.15, "DD-PBE0": 0.82, "HISS": 0.68, "HSE06, relaxed": 1.16}, "(+1/0)": {"r²SCAN": -0.38, "HSE06": -0.71, "DD-PBE0": -1.04, "HISS": -1.14, "HSE06, relaxed": -0.75}}, "correlation_energy_U_there,_the_second_electron's_level_less_the_first's_eV": {"r²SCAN": -1.78, "HSE06": -1.86, "DD-PBE0": -1.86, "HISS": -1.82, "HSE06, relaxed": -1.91}, "notes": ["At charge +2, the film doesn't go back once the defect is undone, but in r²SCAN stays 0.52 eV over where it began.", "At charge +1, in r²SCAN, the highest filled level lies over the conduction edge or within 0.6 eV of it, so in a larger cell the band may take its electrons.", "At charge +1, the program warns of unconfirmed_state in DD-PBE0 and relaxed HSE06.", "In DD-PBE0 and HISS, the other charge is the stable one after that hop."], "note_on_the_runs": "A run of rough relaxations has up to four, with the time of all and the steps of the longest.", "run_times": ["rough r²SCAN relaxations of a search, in our DFT code, 33 runs (167 to 168 atoms): 73 to 832 s each on 8 vCPUs (AMD EPYC, Intel Xeon).", "relaxations with a learned potential, and not DFT, 2 runs (167 atoms): 7 to 8 s each on one shared H100.", "r²SCAN relaxation and single point, in our DFT code, 5 runs (167 to 168 atoms): 157 to 482 s each on 8 vCPUs (AMD EPYC).", "single points in HSE06, DD-PBE0, HISS, with the search for lower states, in our DFT code, 4 runs (167 to 168 atoms): 39 to 181 s each on one H200.", "HSE06 relaxation and single point, in our DFT code, 4 runs (167 to 168 atoms): 20 to 68 s each on one H200.", "rough r²SCAN relaxations of a search, in our DFT code, 4 runs (167 atoms): 248 to 967 s each on 4 vCPUs (AMD EPYC, Intel Xeon).", "the molecule O₂ in each method, in our DFT code (2 atoms): 43 s on one H200.", "r²SCAN force constants by finite differences, in our DFT code (168 atoms): 161 s on 8 vCPUs (AMD EPYC).", "rough r²SCAN relaxations of a search, in our DFT code (168 atoms): 12 s on one H200.", "r²SCAN relaxation and single point, in our DFT code (168 atoms): 15 s on one H200.", "single points in r²SCAN, HSE06, DD-PBE0, HISS, with the search for lower states, in our DFT code (168 atoms): 146 s on one H200.", "single points in HSE06, with the search for lower states, in our DFT code (168 atoms): 41 s on one H200."]}